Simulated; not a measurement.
{"formula": "Zr5Mn", "space_group": "C2/m", "property": "magnetic ground state among collinear orders", "method": {"name": "r²SCAN", "program": "dft", "known_error": "On metals of V to Ni other than oxides and halides in our tests, it told rightly whether a magnet has a net moment or is an antiferromagnet in 82 of 96, made strong magnets' net moments 14% too large on average, and gave moments to 13 of 22 that have no magnetic order. Its competing phases and elements may have used any of our builds. Put on one zero, their energies agreed within 0.13 meV per atom in nine of ten, but about one magnetic run in fifty ended in another state."}, "notes": ["The moments are spins alone, and a site's is that within a sphere whose radius is about 0.4 of its atom's shortest bond.", "A label such as Zr1 counts that element's sites, in the structure's order.", "Moments that are too large can reverse the polarisation's sign, as they do in iron.", "In our tests r²SCAN made most magnetic metals' net moments too large, a few by over half. A weak moment can be several times too large, and even a large one may not be real."], "caution": "Some of these results are doubtful; see the notes after them.", "values": {"magnetic_order": "ferromagnetic", "kind_of_order_is_decided_in_this_method": true, "net_moment_μB_per_formula_unit": 1.61, "magnetisation_T": 0.14, "site_moments_μB": {"Zr1": -0.3, "Zr2": -0.11, "Zr3": -0.32, "Mn": 3.51}, "spin_polarisation_at_fermi_level_percent": -14, "list_of_orders": [{"order": "parallel spins", "energy_meV_per_magnetic_atom": 0}, {"order": "spins opposed in none of the Mn–Mn pairs at 3.47 Å, all at 5.82 Å and none at 7.20 Å", "energy_meV_per_magnetic_atom": 15.8}, {"order": "spins opposed in none of the Mn–Mn pairs at 3.47 Å, none at 5.82 Å and all at 7.20 Å", "energy_meV_per_magnetic_atom": 30}, {"order": "spins opposed in half of the Mn–Mn pairs at 3.47 Å, 1/4 at 5.82 Å and none at 7.20 Å", "energy_meV_per_magnetic_atom": 56}, {"order": "spins opposed in all of the Mn–Mn pairs at 3.47 Å, half at 5.82 Å and none at 7.20 Å", "energy_meV_per_magnetic_atom": 85}]}, "structure": {"cell": {"a": 11.102, "b": 3.466, "c": 7.196, "beta": 109.93}, "sites": [["Zr", "2a", 0, 0, 0], ["Zr", "4i", 0.3294, 0, 0.1824], ["Zr", "4i", 0.3491, 0, 0.6454], ["Mn", "2c", 0, 0, 0.5]], "relaxed_in": "r²SCAN", "starting_structure": "a calculated one from the Alexandria database"}, "ground_state": {"method": "r²SCAN", "program": "dft", "energy_above_hull_meV_per_atom": 119}, "notes_on_the_results": {"notes": ["By their coarse meshes of k-points, the list's energies can be several meV off.", "The polarisation is averaged over about 0.1 eV, and is negative since it favours the minority spin.", "The opposed moments on Zr are too small to count in the order's name, and over 0.5 μB they would make it ferrimagnetic.", "This is the lowest state found from 18 collinear starts. The list's distances and energies, per Mn, are from rougher runs with fewer k-points, on one structure close to the final one. With the two compared states relaxed and with the full k-points, the best other state lies 8.6 meV per Mn higher. The list leaves out further states, from +119 up."]}}